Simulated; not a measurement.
{"formula": "YScMg2", "space_group": "Fm-3m", "property": "plasma frequency and Fermi velocity", "method": {"name": "r²SCAN", "program": "The DFT code and BoltzTraP2 26.3.1", "known_error": "In our tests on 28 metals, its plasma frequencies missed the measured ones by 13% in the median and were mostly too high, most of all in the magnets Fe and FeSn, at 1.7 and 2.6 times the measured."}, "notes": ["BoltzTraP2 interpolated the bands from 655 irreducible k-points. The sums over the Fermi surface are at 300 K, without spin–orbit coupling. The plasma frequency is Drude's, unscreened. All electrons are taken to have one mean free path λ, which isn't calculated. Correlations that make electrons heavier are left out.", "These are the figures of the magnetic order that is given, and can change much with that order."], "caution": "The crystal's structure or ground state is in some doubt; see the notes after the results.", "values": {"plasma_frequency_eV": 3.44, "rms_fermi_velocity_1e5_m_per_s": 3.64, "resistivity_times_mean_free_path_1e-16_ohm_m2": 16.6, "spin_polarisation_of_current_percent": -6}, "structure": {"cell": {"a": 7.411}, "sites": [["Y", "4a", 0, 0, 0], ["Sc", "4b", 0.5, 0.5, 0.5], ["Mg", "8c", 0.25, 0.25, 0.25]], "relaxed_in": "r²SCAN", "starting_structure": "a calculated one from the Materials Project"}, "ground_state": {"method": "r²SCAN", "program": "dft", "energy_above_hull_meV_per_atom": 11, "magnetic_order": "ferromagnetic"}, "notes_on_the_results": {"notes": ["The mean plasma frequency is 2.36 eV for the majority spin and 2.50 eV for the minority spin, which add in squares. In these sums the two spins have 0.44 and 0.43 states per eV and atom, with root-mean-square velocities of 3.52 and 3.76 × 10⁵ m/s. With one relaxation time, the current's spin polarisation is 6%, in favour of the minority spin.", "The remaining notes are on the crystal's structure and ground state.", "DFT often gives a metal weak moments that the real one lacks, so this one's may not be real."]}, "run_times": {"this_property": ["r²SCAN single point with band energies, 7 runs (8 atoms, 1,372 k-points, spin-polarised): from 33 s (bands at 50 k-points) to 50 s (bands at 320 k-points) on 16 vCPUs (AMD EPYC), summing to 5.0 min.", "BoltzTraP2, band interpolation and Boltzmann transport, 4 runs (8 atoms, 16 bands): from 4 s (50 irreducible k-points) to 6 s (655 irreducible k-points) on 4 vCPUs (AMD EPYC), summing to 21 s.", "Together these used 82 vCPU-minutes."]}}